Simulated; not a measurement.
{"formula": "SrAg6In2", "space_group": "P4/mmm", "property": "plasma frequency and Fermi velocity", "method": {"name": "r²SCAN", "program": "The DFT code and BoltzTraP2 26.3.1", "known_error": "In our tests on 28 metals, its plasma frequencies missed the measured ones by 13% in the median and were mostly too high, most of all in the magnets Fe and FeSn, at 1.7 and 2.6 times the measured."}, "notes": ["BoltzTraP2 interpolated the bands from 1695 irreducible k-points. The sums over the Fermi surface are at 300 K, without spin–orbit coupling. The plasma frequency is Drude's, unscreened. All electrons are taken to have one mean free path λ, which isn't calculated. Correlations that make electrons heavier are left out."], "values": {"plasma_frequency_eV": 5.53, "rms_fermi_velocity_1e5_m_per_s": 8.33, "resistivity_times_mean_free_path_1e-16_ohm_m2": 14.0, "lowest_plasma_frequency_eV": 5.14, "highest_plasma_frequency_eV": 5.71, "resistivity_times_mean_free_path_along_best_axis_1e-16_ohm_m2": 12.7, "resistivity_times_mean_free_path_along_worst_axis_1e-16_ohm_m2": 17.3}, "structure": {"cell": {"a": 4.665, "c": 9.097}, "sites": [["Sr", "1a", 0, 0, 0], ["Ag", "1b", 0, 0, 0.5], ["Ag", "1d", 0.5, 0.5, 0.5], ["Ag", "4i", 0, 0.5, 0.3214], ["In", "2h", 0.5, 0.5, 0.1573]], "relaxed_in": "r²SCAN", "starting_structure": "a calculated one from the Alexandria database"}, "ground_state": {"method": "r²SCAN", "program": "dft", "energy_above_hull_meV_per_atom": 55, "magnetic_order": "none"}, "notes_on_the_results": {"notes": ["The plasma frequency is 5.71 eV in the ab plane and 5.14 along c, with a root mean square of 5.53. On their own k-mesh, these sums have 0.37 states per eV and atom at the Fermi level.", "The resistivity times λ is 12.7 × 10⁻¹⁶ Ω m² in the ab plane and 17.3 along c, with a harmonic mean of 14.0."]}, "run_times": {"this_property": ["r²SCAN single point with band energies (9 atoms, 216 k-points, bands at 50 k-points): 18 s on 4 vCPUs (AMD EPYC).", "r²SCAN single point with band energies, 9 runs (9 atoms, 216 k-points): from 12 s (bands at 108 k-points) to 23 s (bands at 847 k-points) on 16 vCPUs, summing to 2.9 min.", "BoltzTraP2, band interpolation and Boltzmann transport, 5 runs (9 atoms, 8 bands): from 12 s (108 irreducible k-points) to 30 s (1,695 irreducible k-points) on 4 vCPUs (AMD EPYC), summing to 89 s.", "Together these used 53 vCPU-minutes."]}}